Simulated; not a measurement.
{"formula": "CaNb2O4", "space_group": "Pbcm", "property": "barrier to an ion's migration", "of": {"ion": "O", "charge": -2, "mechanism": "vacancy", "path": "the easiest"}, "method": {"name": "r²SCAN in a supercell, on paths from nudged elastic bands in the learned potential PET-MAD", "program": "The DFT code, with UPET 0.3.1 and ASE 3.30 for the paths", "known_error": "For doubly charged ions in crystals without moments we have compared only four barriers with measurements, which plain r²SCAN missed by 0.1 to 0.3 eV, three of them too low."}, "notes": ["The remaining notes are on the crystal's structure and ground state.", "The gap in r²SCAN is typically 20 to 30% too narrow, by our tests."], "values": {"barrier_eV": null}, "structure": {"cell": {"a": 5.058, "b": 11.898, "c": 5.844}, "sites": [["Ca", "4d", 0.1915, 0.0037, 0.25], ["Nb", "4c", 0.3439, 0.25, 0], ["Nb", "4d", 0.1597, 0.7464, 0.25], ["O", "4d", 0.4861, 0.8565, 0.25], ["O", "4d", 0.4941, 0.6402, 0.25], ["O", "8e", 0.0074, 0.1379, 0.5043]], "relaxed_in": "r²SCAN", "starting_structure": "a measured one from the Crystallography Open Database"}, "ground_state": {"method": "r²SCAN", "program": "dft", "energy_above_hull_meV_per_atom": 0, "magnetic_order": "none"}, "notes_on_the_results": {"notes": ["No barrier is given, since with the charge of O as a simple ion, the vacancy's supercell has no gap left, so either that isn't its charge or the supercell is too small.", "The search ran in the learned potential PET-MAD, in a supercell of 56 atoms that repeats every 7.7 Å, with the crystal's lattice held. The vacancy is made by removing O²⁻, against a uniform background charge.", "As the potential relaxes it, without DFT, the vacancy is lowest at O2. It is 0.05 eV higher at O1 and 0.26 eV higher at O3. In r²SCAN, with the potential's correction for the cell's size, O1 is the lowest, and O2 is as low and O3 is 0.29 eV higher.", "Energies are counted from the vacancy's lowest form, and the potential's values, with the same correction for the cell's size, are in brackets. Those come from structures that the potential relaxed and DFT didn't. The vacancy's hop calculated in r²SCAN is one from O2 to O1, of 2.92 Å along c, with its saddle at 2.18 eV (2.17).", "The potential's own energies, on structures that it relaxed and DFT didn't, give 2.17 eV. Taken as they stand, DFT's give a path along c at 2.18 eV, which includes −0.08 eV for the cell's size, from structures that the potential relaxed and DFT didn't. That figure fails a check, so it may be far off, and doesn't count as a value.", "In the supercell the potential has 2.25 eV for the saddle that limits its own easiest path, and on the same structures, with no atom moved, a second potential, PET-OMat, has 2.07 eV."]}, "run_times": {"this_property": ["The learned potential PET-MAD, relaxations and nudged elastic bands for a vacancy's hops (55 atoms, at least 23 paths, minima and saddles relaxed again with 223 atoms): 54 min on 16 vCPUs (AMD EPYC).", "The learned potential PET-MAD, finite-difference Hessian to precondition DFT's steps, 4 runs (55 atoms): 29 to 79 s each on 4 vCPUs, summing to 2.8 min.", "r²SCAN single point, 11 runs (55 atoms, 1 k-point, charged cell): 13 to 16 s each on 4 vCPUs (AMD EPYC), summing to 2.6 min.", "Together these used 15 vCPU-hours."]}}